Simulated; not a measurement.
{"material": "amorphous Ba₀.₆Al₀.₄O₁.₂ on InGaAs₂", "family": "amorphous insulators on silicon, germanium and other cubic channels", "design": {"channel": "InGaAs2", "host": "Ba", "guest": "Al", "share": 0.4, "nitrogen": 0}, "what": "one periodic stack of amorphous Ba₀.₆Al₀.₄O₁.₂ and InGaAs₂(001), with two interfaces", "formula": "Al26Ba39Ga24In24As40O90", "method": "A stack is periodic, with two abrupt interfaces on InGaAs₂(001), and has no native oxide, interlayer, hydrogen or fixed charge. Both of the channel's faces end in Ga and In. The insulator has just enough extra anions to take the electrons of the faces' cut bonds. The channel is an unstrained, ordered cell of eight atoms, and not a random alloy. The insulator was melted and quenched between the faces by the learned potential PET-MAD, with every mass set to 25 u, under restraints that keep the channel whole, its back bonds free of anions, the anions apart and the film unpolarised. Then r²SCAN relaxed it for up to about eight steps at one k-point, with the channel's inner planes held, and lined up the two sides by the potentials at their atoms. The insulator's edges are medians over 6 cells of the glass alone, which PET-MAD quenched and r²SCAN relaxed. They are from PBE0 with 1/ε∞ of exact exchange, in one snapshot of PET-MAD's zero-point and 300 K vibrations. The channel's edges are HSE06's at r²SCAN's lattice, with the valence edge raised as spin–orbit coupling raises r²SCAN's. The code is our DFT code, but for the channel's lattice and spin–orbit shift and the glass's ε∞, which are VASP's.", "check_against_measurements": {"summary": "This method failed its check, against internal photoemission from one group on 12 channels and photoemission from seven groups on silicon. Between channels, a change in the insulator's conduction edge over the channel's valence edge was 0.68 eV off (root mean square), where 0.5 was allowed and predicting no change gives 0.70. A change of insulator was 0.69 eV off for electrons, against 0.64, and 0.87 for holes, against 0.92. Without silica, both were about twice as far off as predicting no change. Against internal photoemission, the conduction edges of insulators other than silica lay 0.5 eV too low on silicon, on average, and 0.5 eV too high on germanium. Barriers for holes were 0.7 eV too high on average, and Al₂O₃'s and HfO₂'s on silicon 0.9 to 2.3 eV too high. Nine of the alloy channels weren't compared, SiGe among them. The channel's gap, which the barrier for electrons subtracts, is unchecked, as are the density, the permittivity and the bonds.", "properties": {}}, "caveats": ["The potential feels no long-range field, and it sets where the ions near the interface end up, and so the interface's dipole. Melting eight pairs again in r²SCAN moved their mean barriers by up to 0.7 eV, and the standard errors leave that out.", "A stack has a gap if r²SCAN gives it over 0.3 eV at its one k-point. The others are averaged in, and the mean is unsound if they are the majority.", "By our own rule, a cell is partly crystallised if its cations' strongest Bragg peak is over half a perfect crystal's. Glassy ones have 0.15 to 0.4 of it, and some lie between.", "The hybrid's gaps of these glasses can miss those of real films by about 2 eV either way. Silica's is 9.9 eV against a measured 8.9 (Afanas'ev and Stesmans, 2000)."], "this_stack": {"electron_barrier_ev": 2.392, "hole_barrier_ev": 2.446, "r2scan_gap_at_one_k_point_ev": 1.448}, "mean_of_all_stacks": {"electron_barrier_ev": 2.666, "hole_barrier_ev": 2.172, "percent_with_a_gap": 100.0}, "partly_crystallised": false, "strongest_bragg_peak_of_the_cations": 0.127, "mean_atom_of_the_channel_faces": {"bonds_to_insulator_anions": 2.188, "bonds_to_insulator_cations": 0.188, "bonds_along_the_face": 0.0, "share_with_under_four_bonds": 0.0}, "largest_force_left_ev_angstrom": 0.085, "quench_ps": 13.8, "structure_from_learned_potential": {"lattice_angstrom": [[11.782, 0.0, 0.0], [0.0, 11.782, 0.0], [0.0, 0.0, 37.533]], "sites_fractional": [["Ga", 0.9881, 0.0289, 0.3934], ["In", 0.2249, 0.2049, 0.3936], ["Ga", 0.0067, 0.5061, 0.3842], ["In", 0.2334, 0.7454, 0.409], ["Ga", 0.4758, 0.9841, 0.3889], ["In", 0.8058, 0.2958, 0.3951], ["Ga", 0.5223, 0.5386, 0.39], ["In", 0.7533, 0.74, 0.3999], ["As", 0.1298, 0.3698, 0.3529], ["As", 0.3853, 0.1279, 0.3512], ["As", 0.1119, 0.8769, 0.3601], ["As", 0.3816, 0.6486, 0.3566], ["As", 0.6261, 0.382, 0.3564], ["As", 0.8823, 0.1417, 0.3509], ["As", 0.6182, 0.8682, 0.357], ["As", 0.8823, 0.6355, 0.3512], ["Ga", 0.0069, 0.2554, 0.3127], ["In", 0.2436, 0.9923, 0.3154], ["Ga", 0.0057, 0.7586, 0.3153], ["In", 0.2609, 0.5082, 0.3157], ["Ga", 0.5062, 0.2566, 0.3139], ["In", 0.7476, 0.0008, 0.3154], ["Ga", 0.5004, 0.7531, 0.3143], ["In", 0.7535, 0.5046, 0.3131], ["As", 0.1151, 0.125, 0.2747], ["As", 0.385, 0.375, 0.2747], ["As", 0.1151, 0.625, 0.2747], ["As", 0.385, 0.875, 0.2747], ["As", 0.6151, 0.125, 0.2747], ["As", 0.885, 0.375, 0.2747], ["As", 0.6151, 0.625, 0.2747], ["As", 0.885, 0.875, 0.2747], ["Ga", 0.0, 0.0, 0.2354], ["In", 0.25, 0.25, 0.2354], ["Ga", 0.0, 0.5, 0.2354], ["In", 0.25, 0.75, 0.2354], ["Ga", 0.5, 0.0, 0.2354], ["In", 0.75, 0.25, 0.2354], ["Ga", 0.5, 0.5, 0.2354], ["In", 0.75, 0.75, 0.2354], ["As", 0.1151, 0.375, 0.1962], ["As", 0.385, 0.125, 0.1962], ["As", 0.1151, 0.875, 0.1962], ["As", 0.385, 0.625, 0.1962], ["As", 0.6151, 0.375, 0.1962], ["As", 0.885, 0.125, 0.1962], ["As", 0.6151, 0.875, 0.1962], ["As", 0.885, 0.625, 0.1962], ["Ga", 0.0, 0.25, 0.1569], ["In", 0.25, 0.0, 0.1569], ["Ga", 0.0, 0.75, 0.1569], ["In", 0.25, 0.5, 0.1569], ["Ga", 0.5, 0.25, 0.1569], ["In", 0.75, 0.0, 0.1569], ["Ga", 0.5, 0.75, 0.1569], ["In", 0.75, 0.5, 0.1569], ["As", 0.1151, 0.125, 0.1177], ["As", 0.385, 0.375, 0.1177], ["As", 0.1151, 0.625, 0.1177], ["As", 0.385, 0.875, 0.1177], ["As", 0.6151, 0.125, 0.1177], ["As", 0.885, 0.375, 0.1177], ["As", 0.6151, 0.625, 0.1177], ["As", 0.885, 0.875, 0.1177], ["Ga", 0.9873, 0.0108, 0.0808], ["In", 0.2464, 0.2581, 0.0779], ["Ga", 0.998, 0.5019, 0.0765], ["In", 0.2522, 0.7459, 0.0805], ["Ga", 0.5029, 0.0055, 0.0785], ["In", 0.7489, 0.2507, 0.0769], ["Ga", 0.4959, 0.5008, 0.0805], ["In", 0.7505, 0.7535, 0.0765], ["As", 0.1177, 0.3823, 0.0356], ["As", 0.3966, 0.142, 0.039], ["As", 0.109, 0.8813, 0.0483], ["As", 0.3745, 0.6133, 0.0424], ["As", 0.606, 0.3782, 0.0398], ["As", 0.8778, 0.1205, 0.0353], ["As", 0.6218, 0.8933, 0.0382], ["As", 0.8879, 0.6296, 0.0343], ["Ga", 0.0246, 0.2253, 0.0013], ["In", 0.2332, 0.0246, 0.0163], ["Ga", 0.0036, 0.7855, 0.0023], ["In", 0.2626, 0.4915, 0.9914], ["Ga", 0.4803, 0.285, 0.9941], ["In", 0.7732, 0.9767, 0.989], ["Ga", 0.4884, 0.7578, 0.013], ["In", 0.6986, 0.541, 0.0048], ["Ba", 0.9589, 0.7918, 0.561], ["Ba", 0.4271, 0.8944, 0.6947], ["Al", 0.1857, 0.0931, 0.7006], ["O", 0.9776, 0.4495, 0.833], ["Ba", 0.4196, 0.263, 0.7348], ["Ba", 0.144, 0.4694, 0.6976], ["O", 0.3346, 0.091, 0.7035], ["O", 0.364, 0.3888, 0.5901], ["O", 0.5231, 0.0528, 0.433], ["O", 0.3638, 0.4382, 0.6901], ["O", 0.3707, 0.0207, 0.4926], ["Al", 0.4149, 0.5981, 0.8514], ["Al", 0.8905, 0.5459, 0.509], ["O", 0.799, 0.3517, 0.8745], ["Al", 0.7763, 0.1437, 0.7823], ["Ba", 0.1302, 0.4809, 0.5854], ["O", 0.1561, 0.7057, 0.5768], ["O", 0.3797, 0.0605, 0.5659], ["O", 0.872, 0.0495, 0.7595], ["O", 0.3698, 0.1564, 0.8305], ["Al", 0.0317, 0.6654, 0.4478], ["O", 0.1198, 0.7714, 0.9695], ["O", 0.3866, 0.6999, 0.8839], ["Al", 0.6324, 0.6794, 0.6975], ["Ba", 0.2915, 0.8632, 0.5943], ["Al", 0.6768, 0.6773, 0.8594], ["O", 0.0682, 0.1584, 0.5162], ["O", 0.6992, 0.8168, 0.4498], ["O", 0.6625, 0.7439, 0.9006], ["O", 0.9216, 0.4127, 0.4137], ["O", 0.6872, 0.2509, 0.5214], ["O", 0.3483, 0.6431, 0.8129], ["Ba", 0.3277, 0.1929, 0.6198], ["Ba", 0.5248, 0.2777, 0.431], ["O", 0.8965, 0.7147, 0.437], ["Al", 0.4012, 0.5432, 0.7224], ["Ba", 0.7027, 0.4408, 0.7279], ["Al", 0.0904, 0.928, 0.8403], ["O", 0.1614, 0.4329, 0.9451], ["Ba", 0.1781, 0.6081, 0.8994], ["O", 0.0373, 0.3887, 0.7618], ["Ba", 0.3116, 0.3038, 0.9075], ["O", 0.3444, 0.4801, 0.8692], ["Ba", 0.8025, 0.6017, 0.6215], ["O", 0.1818, 0.8179, 0.8561], ["Al", 0.0379, 0.1332, 0.5628], ["Ba", 0.039, 0.3249, 0.4638], ["Ba", 0.7338, 0.2761, 0.9382], ["O", 0.7683, 0.6258, 0.4909], ["Al", 0.6489, 0.5662, 0.4653], ["O", 0.5224, 0.607, 0.4873], ["O", 0.3951, 0.3941, 0.9723], ["O", 0.6935, 0.7795, 0.8254], ["Ba", 0.6553, 0.3733, 0.825], ["Ba", 0.4892, 0.8191, 0.4647], ["O", 0.2691, 0.5972, 0.7383], ["O", 0.7098, 0.6712, 0.7372], ["Ba", 0.5373, 0.6929, 0.7797], ["O", 0.8462, 0.2743, 0.7936], ["Ba", 0.5961, 0.7369, 0.5531], ["Ba", 0.7251, 0.0262, 0.6985], ["Al", 0.0212, 0.4054, 0.941], ["Al", 0.2206, 0.1849, 0.8169], ["O", 0.1889, 0.0441, 0.839], ["Al", 0.6185, 0.85, 0.633], ["O", 0.8975, 0.858, 0.9744], ["Ba", 0.4746, 0.5402, 0.6333], ["Ba", 0.8228, 0.6725, 0.9349], ["O", 0.5961, 0.9972, 0.6391], ["O", 0.4041, 0.9346, 0.8611], ["O", 0.0177, 0.4608, 0.6396], ["O", 0.3484, 0.9336, 0.4184], ["Al", 0.8833, 0.4742, 0.8692], ["O", 0.389, 0.8281, 0.5362], ["O", 0.4825, 0.6612, 0.7053], ["O", 0.5651, 0.5796, 0.8484], ["Al", 0.3167, 0.8273, 0.8784], ["O", 0.1007, 0.5932, 0.413], ["Al", 0.0188, 0.0196, 0.7656], ["O", 0.1286, 0.776, 0.4563], ["Ba", 0.0587, 0.9747, 0.4749], ["O", 0.2755, 0.8498, 0.9234], ["Ba", 0.7225, 0.049, 0.5853], ["Ba", 0.2121, 0.4653, 0.8095], ["Al", 0.3208, 0.0578, 0.8627], ["Ba", 0.9625, 0.1989, 0.8495], ["O", 0.716, 0.4901, 0.9528], ["O", 0.8639, 0.0683, 0.655], ["O", 0.6508, 0.1736, 0.7569], ["O", 0.5338, 0.2048, 0.957], ["O", 0.4394, 0.8803, 0.76], ["O", 0.6434, 0.4208, 0.4711], ["Ba", 0.9999, 0.2342, 0.6425], ["O", 0.8064, 0.6001, 0.8632], ["Al", 0.3993, 0.545, 0.4633], ["Al", 0.7447, 0.3234, 0.4849], ["O", 0.9063, 0.1847, 0.5797], ["Ba", 0.4797, 0.9987, 0.942], ["Ba", 0.2479, 0.7913, 0.7753], ["O", 0.8654, 0.3999, 0.5003], ["Al", 0.3759, 0.0521, 0.4479], ["O", 0.088, 0.1283, 0.4182], ["O", 0.6714, 0.5607, 0.6713], ["O", 0.3723, 0.8443, 0.9897], ["Ba", 0.7633, 0.9433, 0.874], ["Ba", 0.8037, 0.3608, 0.567], ["O", 0.5873, 0.9554, 0.5281], ["Al", 0.4391, 0.9728, 0.5325], ["O", 0.81, 0.4981, 0.7821], ["O", 0.3023, 0.6281, 0.9568], ["O", 0.7384, 0.8212, 0.6038], ["O", 0.9573, 0.2905, 0.96], ["O", 0.1048, 0.9957, 0.7274], ["O", 0.0173, 0.585, 0.4875], ["O", 0.3158, 0.1878, 0.4428], ["O", 0.4976, 0.7736, 0.6175], ["O", 0.0423, 0.9037, 0.7961], ["O", 0.9826, 0.9679, 0.8703], ["Ba", 0.5113, 0.5853, 0.9311], ["Ba", 0.7299, 0.0308, 0.4733], ["O", 0.1431, 0.2232, 0.5839], ["O", 0.045, 0.9862, 0.5762], ["Ba", 0.2292, 0.6732, 0.5124], ["Ba", 0.0067, 0.9342, 0.645], ["O", 0.9636, 0.4943, 0.9097], ["O", 0.4405, 0.4686, 0.4256], ["O", 0.8741, 0.8555, 0.5038], ["O", 0.1311, 0.2338, 0.7114], ["Ba", 0.5276, 0.0175, 0.8032], ["O", 0.6392, 0.6057, 0.4189], ["O", 0.7682, 0.238, 0.4469], ["O", 0.5954, 0.6776, 0.9868], ["O", 0.6351, 0.5219, 0.5842], ["O", 0.3282, 0.47, 0.4967], ["O", 0.3049, 0.0918, 0.9072], ["O", 0.7194, 0.027, 0.9399], ["O", 0.0761, 0.1472, 0.7863], ["O", 0.9018, 0.9835, 0.4303], ["Al", 0.1122, 0.259, 0.7567], ["Al", 0.9201, 0.4046, 0.7913], ["Ba", 0.8509, 0.7098, 0.7866], ["O", 0.9044, 0.5617, 0.5551], ["Ba", 0.5069, 0.417, 0.5392], ["Ba", 0.0972, 0.9775, 0.9297], ["O", 0.732, 0.093, 0.8248], ["O", 0.4986, 0.4724, 0.7523], ["O", 0.6506, 0.8131, 0.6781], ["O", 0.155, 0.0719, 0.6552], ["Al", 0.816, 0.764, 0.4731], ["O", 0.1659, 0.2789, 0.8488], ["Al", 0.2701, 0.7713, 0.9634], ["O", 0.3384, 0.6733, 0.4487], ["O", 0.1251, 0.1188, 0.9835], ["O", 0.2483, 0.2726, 0.7774], ["Ba", 0.275, 0.2112, 0.5249]]}, "structure_after_r2scan": {"lattice_angstrom": [[11.782, 0.0, 0.0], [0.0, 11.782, 0.0], [0.0, 0.0, 37.533]], "sites_fractional": [["Ga", 0.9789, 0.0203, 0.3921], ["In", 0.2183, 0.1953, 0.3928], ["Ga", 1.0, 0.4988, 0.3831], ["In", 0.2221, 0.7358, 0.4085], ["Ga", 0.4674, 0.977, 0.3876], ["In", 0.7948, 0.29, 0.3923], ["Ga", 0.5136, 0.5303, 0.3884], ["In", 0.7462, 0.7352, 0.3989], ["As", 0.1275, 0.3646, 0.3529], ["As", 0.381, 0.1242, 0.3502], ["As", 0.106, 0.8699, 0.3598], ["As", 0.3774, 0.6469, 0.356], ["As", 0.6185, 0.377, 0.3548], ["As", 0.8791, 0.1378, 0.3494], ["As", 0.613, 0.8646, 0.3563], ["As", 0.8785, 0.6328, 0.3507], ["Ga", 0.0049, 0.2531, 0.3125], ["In", 0.2387, 0.9868, 0.3155], ["Ga", 0.0023, 0.7545, 0.3148], ["In", 0.2581, 0.5052, 0.316], ["Ga", 0.5026, 0.2529, 0.3134], ["In", 0.7441, 0.9972, 0.3154], ["Ga", 0.4974, 0.7496, 0.3138], ["In", 0.7502, 0.5013, 0.3132], ["As", 0.1151, 0.125, 0.2747], ["As", 0.385, 0.375, 0.2747], ["As", 0.1151, 0.625, 0.2747], ["As", 0.385, 0.875, 0.2747], ["As", 0.6151, 0.125, 0.2747], ["As", 0.885, 0.375, 0.2747], ["As", 0.6151, 0.625, 0.2747], ["As", 0.885, 0.875, 0.2747], ["Ga", 0.0, 0.0, 0.2354], ["In", 0.25, 0.25, 0.2354], ["Ga", 0.0, 0.5, 0.2354], ["In", 0.25, 0.75, 0.2354], ["Ga", 0.5, 0.0, 0.2354], ["In", 0.75, 0.25, 0.2354], ["Ga", 0.5, 0.5, 0.2354], ["In", 0.75, 0.75, 0.2354], ["As", 0.1151, 0.375, 0.1962], ["As", 0.385, 0.125, 0.1962], ["As", 0.1151, 0.875, 0.1962], ["As", 0.385, 0.625, 0.1962], ["As", 0.6151, 0.375, 0.1962], ["As", 0.885, 0.125, 0.1962], ["As", 0.6151, 0.875, 0.1962], ["As", 0.885, 0.625, 0.1962], ["Ga", 0.0, 0.25, 0.1569], ["In", 0.25, 0.0, 0.1569], ["Ga", 0.0, 0.75, 0.1569], ["In", 0.25, 0.5, 0.1569], ["Ga", 0.5, 0.25, 0.1569], ["In", 0.75, 0.0, 0.1569], ["Ga", 0.5, 0.75, 0.1569], ["In", 0.75, 0.5, 0.1569], ["As", 0.1151, 0.125, 0.1177], ["As", 0.385, 0.375, 0.1177], ["As", 0.1151, 0.625, 0.1177], ["As", 0.385, 0.875, 0.1177], ["As", 0.6151, 0.125, 0.1177], ["As", 0.885, 0.375, 0.1177], ["As", 0.6151, 0.625, 0.1177], ["As", 0.885, 0.875, 0.1177], ["Ga", 0.9928, 0.0051, 0.0797], ["In", 0.2489, 0.2534, 0.0775], ["Ga", 0.0003, 0.4972, 0.0761], ["In", 0.2542, 0.7427, 0.0806], ["Ga", 0.5064, 0.0018, 0.0784], ["In", 0.7549, 0.245, 0.0761], ["Ga", 0.4994, 0.4967, 0.08], ["In", 0.7533, 0.7505, 0.0765], ["As", 0.116, 0.3706, 0.0344], ["As", 0.3986, 0.1345, 0.039], ["As", 0.1119, 0.8742, 0.0464], ["As", 0.3739, 0.607, 0.0423], ["As", 0.6096, 0.3714, 0.0393], ["As", 0.8827, 0.1097, 0.0332], ["As", 0.6222, 0.8863, 0.0371], ["As", 0.8912, 0.6265, 0.0341], ["Ga", 0.037, 0.2031, 0.9987], ["In", 0.2498, 0.002, 0.0131], ["Ga", 0.0075, 0.7778, 0.9999], ["In", 0.2647, 0.4784, 0.9919], ["Ga", 0.4852, 0.2718, 0.9941], ["In", 0.7773, 0.9609, 0.9869], ["Ga", 0.4889, 0.7482, 0.0123], ["In", 0.7049, 0.5345, 0.0043], ["Ba", 0.9499, 0.763, 0.5585], ["Ba", 0.4336, 0.844, 0.6935], ["Al", 0.1868, 0.0424, 0.6984], ["O", 0.9787, 0.4063, 0.8293], ["Ba", 0.4209, 0.2088, 0.7347], ["Ba", 0.1485, 0.424, 0.6975], ["O", 0.3337, 0.0359, 0.7043], ["O", 0.3505, 0.3574, 0.5849], ["O", 0.5115, 0.0408, 0.4327], ["O", 0.3662, 0.3863, 0.6869], ["O", 0.351, 0.9984, 0.4911], ["Al", 0.4192, 0.5542, 0.8516], ["Al", 0.8789, 0.5275, 0.5076], ["O", 0.8045, 0.3139, 0.8734], ["Al", 0.7813, 0.0933, 0.7807], ["Ba", 0.1257, 0.4516, 0.5845], ["O", 0.1487, 0.6834, 0.5781], ["O", 0.3682, 0.0332, 0.5648], ["O", 0.8776, 0.998, 0.7589], ["O", 0.3715, 0.1093, 0.8224], ["Al", 0.0215, 0.6549, 0.4476], ["O", 0.1223, 0.7585, 0.9668], ["O", 0.397, 0.6653, 0.8818], ["Al", 0.6386, 0.6216, 0.6943], ["Ba", 0.2977, 0.8321, 0.5957], ["Al", 0.6801, 0.6349, 0.8573], ["O", 0.0489, 0.1398, 0.5162], ["O", 0.6901, 0.8044, 0.4493], ["O", 0.6729, 0.7056, 0.8981], ["O", 0.9132, 0.4035, 0.411], ["O", 0.6657, 0.2391, 0.5137], ["O", 0.3545, 0.5902, 0.8121], ["Ba", 0.3185, 0.1638, 0.6187], ["Ba", 0.5116, 0.2645, 0.429], ["O", 0.8868, 0.7029, 0.436], ["Al", 0.4067, 0.4903, 0.7191], ["Ba", 0.7049, 0.3827, 0.7246], ["Al", 0.0985, 0.8829, 0.8385], ["O", 0.164, 0.4147, 0.9457], ["Ba", 0.1852, 0.584, 0.8992], ["O", 0.0332, 0.3397, 0.7582], ["Ba", 0.3167, 0.2759, 0.9131], ["O", 0.3434, 0.4435, 0.8718], ["Ba", 0.7949, 0.5723, 0.619], ["O", 0.1948, 0.7745, 0.8526], ["Al", 0.0196, 0.1129, 0.5626], ["Ba", 0.0204, 0.2947, 0.4605], ["Ba", 0.741, 0.2544, 0.939], ["O", 0.7577, 0.6107, 0.4896], ["Al", 0.6404, 0.5555, 0.4621], ["O", 0.5134, 0.5904, 0.4844], ["O", 0.398, 0.381, 0.9733], ["O", 0.6914, 0.7335, 0.822], ["Ba", 0.6598, 0.3226, 0.8234], ["Ba", 0.4795, 0.8046, 0.4616], ["O", 0.2783, 0.551, 0.7355], ["O", 0.7165, 0.6154, 0.7338], ["Ba", 0.5421, 0.632, 0.7772], ["O", 0.8531, 0.2214, 0.7928], ["Ba", 0.5878, 0.7136, 0.549], ["Ba", 0.7329, 0.9678, 0.6998], ["Al", 0.0278, 0.3783, 0.9382], ["Al", 0.2206, 0.1392, 0.8128], ["O", 0.1919, 0.0029, 0.8398], ["Al", 0.6194, 0.8063, 0.6313], ["O", 0.9001, 0.8435, 0.9709], ["Ba", 0.4709, 0.5025, 0.6306], ["Ba", 0.8393, 0.645, 0.9314], ["O", 0.5992, 0.9498, 0.6425], ["O", 0.4133, 0.9011, 0.8589], ["O", 0.0268, 0.423, 0.6402], ["O", 0.3389, 0.9232, 0.4153], ["Al", 0.8879, 0.4361, 0.866], ["O", 0.3779, 0.8035, 0.5352], ["O", 0.4886, 0.6077, 0.7014], ["O", 0.5697, 0.5327, 0.8489], ["Al", 0.3279, 0.7927, 0.8759], ["O", 0.092, 0.586, 0.4123], ["Al", 0.0247, 0.9688, 0.7633], ["O", 0.1188, 0.765, 0.4561], ["Ba", 0.0408, 0.9573, 0.4748], ["O", 0.283, 0.823, 0.92], ["Ba", 0.7476, 0.0118, 0.5922], ["Ba", 0.2105, 0.4174, 0.8108], ["Al", 0.3301, 0.025, 0.8593], ["Ba", 0.9673, 0.156, 0.8491], ["O", 0.7288, 0.4752, 0.9532], ["O", 0.8623, 0.025, 0.6528], ["O", 0.6609, 0.1206, 0.7528], ["O", 0.5327, 0.1953, 0.9549], ["O", 0.4474, 0.8216, 0.7581], ["O", 0.6398, 0.4099, 0.4628], ["Ba", 0.999, 0.1984, 0.6427], ["O", 0.8136, 0.5626, 0.8587], ["Al", 0.3883, 0.5321, 0.4608], ["Al", 0.7343, 0.3118, 0.4796], ["O", 0.8943, 0.1749, 0.5811], ["Ba", 0.4899, 0.9831, 0.9403], ["Ba", 0.2538, 0.7374, 0.7749], ["O", 0.8539, 0.3834, 0.4973], ["Al", 0.3631, 0.037, 0.447], ["O", 0.0802, 0.1178, 0.4164], ["O", 0.6718, 0.5015, 0.6677], ["O", 0.3668, 0.8382, 0.9886], ["Ba", 0.7677, 0.903, 0.8724], ["Ba", 0.7806, 0.3367, 0.5627], ["O", 0.5703, 0.9291, 0.5218], ["Al", 0.425, 0.9486, 0.5302], ["O", 0.8027, 0.4419, 0.7809], ["O", 0.3073, 0.6124, 0.9569], ["O", 0.735, 0.7841, 0.6001], ["O", 0.9678, 0.2603, 0.9563], ["O", 0.0988, 0.9446, 0.7227], ["O", 0.0036, 0.5787, 0.4879], ["O", 0.3059, 0.1743, 0.4422], ["O", 0.494, 0.7377, 0.6161], ["O", 0.0533, 0.8565, 0.7941], ["O", 0.9886, 0.9187, 0.8686], ["Ba", 0.5176, 0.5596, 0.9317], ["Ba", 0.7142, 0.0193, 0.4734], ["O", 0.1325, 0.1905, 0.584], ["O", 0.0056, 0.9668, 0.5759], ["Ba", 0.2199, 0.6574, 0.5116], ["Ba", 0.0119, 0.8914, 0.6436], ["O", 0.9717, 0.462, 0.9054], ["O", 0.4289, 0.4569, 0.4227], ["O", 0.8645, 0.8404, 0.503], ["O", 0.1323, 0.1833, 0.7086], ["Ba", 0.5344, 0.9605, 0.8008], ["O", 0.6286, 0.6016, 0.4164], ["O", 0.7688, 0.2231, 0.4434], ["O", 0.5937, 0.6657, 0.9859], ["O", 0.6219, 0.4973, 0.5802], ["O", 0.3179, 0.4577, 0.4944], ["O", 0.3233, 0.0676, 0.9034], ["O", 0.7203, 0.0101, 0.9377], ["O", 0.0869, 0.0964, 0.7831], ["O", 0.8907, 0.9709, 0.4279], ["Al", 0.1127, 0.213, 0.7537], ["Al", 0.9194, 0.3548, 0.7888], ["Ba", 0.8524, 0.6539, 0.7861], ["O", 0.8911, 0.5358, 0.554], ["Ba", 0.4905, 0.3956, 0.5345], ["Ba", 0.1105, 0.9593, 0.9255], ["O", 0.7318, 0.0468, 0.8229], ["O", 0.5041, 0.4186, 0.7486], ["O", 0.6647, 0.7508, 0.6729], ["O", 0.1624, 0.025, 0.6522], ["Al", 0.8059, 0.7495, 0.4724], ["O", 0.1671, 0.2327, 0.8455], ["Al", 0.2725, 0.7551, 0.9616], ["O", 0.3263, 0.6599, 0.4471], ["O", 0.1426, 0.1019, 0.9802], ["O", 0.2463, 0.2358, 0.7743], ["Ba", 0.2606, 0.1865, 0.5252]]}, "definitions": "The barrier for holes is the channel's valence edge less the insulator's, and that for electrons is the insulator's conduction edge less the channel's. By our own rule, the glass's valence edge passes over one filled level for every 20 anions, which in oxides usually puts it 0.2 to 0.7 eV under the highest, and with nitrogen can put it further. Its conduction edge passes over up to as many empty levels that are spread over fewer than ten atoms.", "run_times": ["r²SCAN and HSE06 on the channel's crystal in our DFT code (8 atoms): 279 s on 16 vCPUs (AMD EPYC).", "melt, quench and vibrations of the glass with PET-MAD, 6 runs (99 atoms): 1,309 to 2,111 s each on 4 vCPUs (AMD EPYC).", "r²SCAN relaxation of the glass in our DFT code, 6 runs (99 atoms): 98 to 584 s each on 16 vCPUs (AMD EPYC).", "levels of the glass in our DFT code, once with HSE06 and twice with dielectric-dependent PBE0, 6 runs (99 atoms): 202 to 371 s each on 16 vCPUs (AMD EPYC).", "melt and quench of the insulator on the channel with PET-MAD, 10 runs (243 atoms): 943 to 1,547 s each on 16 vCPUs (AMD EPYC).", "r²SCAN relaxation of the stack in our DFT code, 10 runs (243 atoms): 413 to 947 s each on 16 vCPUs (AMD EPYC, Intel Xeon)."]}